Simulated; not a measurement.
{"formula": "C15H5BBr2Cl4F2N2O", "space_group": "P-1", "property": "relaxed structure and formation energy", "method": {"name": "r²SCAN+rVV10", "program": "dft", "known_error": "On molecular and organic crystals with hydrogen in our tests, none with a Hubbard U, it put 14 formation energies 0.1 eV per atom below their measured enthalpies, and made volumes 5% too small, on average. Its competing phases and elements may have used any of our builds. Put on one zero, their energies agreed within 0.13 meV per atom in nine of ten, but about one magnetic run in fifty ended in another state."}, "notes": ["The hull is built from a list of measured and predicted phases of these elements, in the same method. Most of those were relaxed by a learned potential and then loosely by DFT, which in a few left the potential's cell as it was.", "The cohesive energy is relative to free atoms, and not to free molecules.", "An organic compound can lie far above the hull and still keep, since its bonds change only over high barriers.", "The groups are judged by their atoms' distances, and leave out bonds to metals.", "A label such as C1 counts that element's sites, in the structure's order.", "Our list of phases has no other structure of this formula, so none was compared."], "caution": "Some of these results are doubtful; see the notes after them.", "values": {"formation_energy_eV_per_atom": -0.291, "energy_above_hull_meV_per_atom": 270, "cohesive_energy_eV_per_atom": 5.17, "band_gap_eV": 1.66, "gap_is_direct": false, "least_direct_gap_eV": 1.71, "density_g_per_cm3": 2.18, "volume_Å3_per_atom": 13.81, "magnetic_order": "none", "covalent_groups_of_non_metals_per_formula_unit": {"C15H5BBr2Cl4F2N2O": 1}, "dimensions_of_bonding": 0, "is_polar": false, "nearest_neighbours_Å": {"C–H": 1.08, "C–N": 1.34, "C–O": 1.35, "B–F": 1.38, "C–C": 1.38, "C–Cl": 1.68, "C–Br": 1.85}, "neighbours": {"C1 and C9": "2 C at 1.38 to 1.40 Å and 1 O at 1.35 to 1.39 Å", "C2, C3, C5, C6 and C7": "1 H at 1.08 Å and 2 C at 1.38 to 1.39 Å (C–C–C 118 to 121°)", "C4 and C12": "2 C at 1.39 to 1.42 Å (107° apart) and 1 Br at 1.85 Å", "C8 and C15": "2 C at 1.39 to 1.40 Å (106 to 107° apart) and 1 Cl at 1.69 to 1.70 Å", "C10 and C11": "1 N at 1.39 Å and 2 C at 1.40 to 1.42 Å", "C13 and C14": "1 N at 1.34 Å, 1 C at 1.40 Å (N–C–C 111°) and 1 Cl at 1.68 to 1.69 Å", "H1, H2, H3, H4 and H5": "1 C at 1.08 Å", "B": "2 F at 1.38 Å (112° apart) and 2 N at 1.56 and 1.57 Å", "O": "2 C at 1.35 and 1.39 Å (121° apart)", "N1 and N2": "2 C at 1.34 to 1.39 Å (108° apart) and 1 B at 1.56 to 1.57 Å", "Br1 and Br2": "1 C at 1.85 Å", "Cl1, Cl2, Cl3 and Cl4": "1 C at 1.68 to 1.70 Å", "F1 and F2": "1 B at 1.38 Å"}, "lowest_mixture_of_other_formulas": [{"formula": "C", "share_of_atoms": 0.435}, {"formula": "NH4BCl4", "space_group": "Pnma", "share_of_atoms": 0.156, "formation_energy_eV_per_atom": -0.909, "structure_is_by_analogy": true}, {"formula": "NH4BF4", "space_group": "Pnma", "share_of_atoms": 0.156, "formation_energy_eV_per_atom": -1.911, "structure_is_from": "the Materials Project"}, {"formula": "C2Cl6", "space_group": "Pnma", "share_of_atoms": 0.073, "formation_energy_eV_per_atom": -0.301, "structure_is_from": "the Materials Project"}, {"formula": "Br2", "share_of_atoms": 0.062}, {"formula": "CO2", "space_group": "Pa-3", "share_of_atoms": 0.047, "formation_energy_eV_per_atom": -1.384, "structure_is_from": "the Materials Project"}, {"formula": "NH4Cl", "space_group": "P-43m", "share_of_atoms": 0.047, "formation_energy_eV_per_atom": -0.706, "structure_is_from": "the Materials Project"}, {"formula": "N2", "space_group": "P4_2/mnm", "share_of_atoms": 0.023, "formation_energy_eV_per_atom": -0.047, "structure_is_from": "the Materials Project"}], "energy_above_that_mixture_meV_per_atom": 270}, "structure": {"cell": {"a": 9.891, "b": 10.263, "c": 10.755, "alpha": 115.79, "beta": 111.36, "gamma": 93.4}, "sites": [["C", "2i", 0.024, 0.1357, 0.3129], ["C", "2i", 0.0679, 0.8255, 0.9402], ["C", "2i", 0.0795, 0.1708, 0.1303], ["C", "2i", 0.1185, 0.8135, 0.3563], ["C", "2i", 0.124, 0.8615, 0.7555], ["C", "2i", 0.127, 0.1504, 0.2577], ["C", "2i", 0.1697, 0.8424, 0.8834], ["C", "2i", 0.1932, 0.7072, 0.3715], ["C", "2i", 0.1983, 0.1002, 0.5106], ["C", "2i", 0.2153, 0.956, 0.4745], ["C", "2i", 0.3158, 0.2278, 0.6253], ["C", "2i", 0.3272, 0.3828, 0.6806], ["C", "2i", 0.3337, 0.7869, 0.4981], ["C", "2i", 0.456, 0.6504, 0.1873], ["C", "2i", 0.4718, 0.459, 0.7971], ["H", "2i", 0.1047, 0.8145, 0.0422], ["H", "2i", 0.158, 0.1794, 0.0838], ["H", "2i", 0.202, 0.8771, 0.7108], ["H", "2i", 0.2401, 0.1416, 0.3093], ["H", "2i", 0.2857, 0.8429, 0.9399], ["B", "2i", 0.4818, 0.0622, 0.7068], ["O", "2i", 0.0608, 0.114, 0.4392], ["N", "2i", 0.3478, 0.935, 0.5594], ["N", "2i", 0.4523, 0.2117, 0.7098], ["Br", "2i", 0.0707, 0.2329, 0.7981], ["Br", "2i", 0.1822, 0.4769, 0.6216], ["Cl", "2i", 0.1314, 0.5183, 0.2634], ["Cl", "2i", 0.2828, 0.6177, 0.054], ["Cl", "2i", 0.4518, 0.3531, 0.0959], ["Cl", "2i", 0.4668, 0.71, 0.5686], ["F", "2i", 0.3841, 0.9548, 0.3018], ["F", "2i", 0.4803, 0.0612, 0.8343]], "relaxed_in": "r²SCAN+rVV10", "before_relaxation": {"source": "a measured one from the Crystallography Open Database", "space_group": "P-1", "cell": {"a": 10.003, "b": 10.295, "c": 10.891, "alpha": 115.15, "beta": 111.87, "gamma": 93.78}, "sites": [["C", "2i", 0.0258, 0.1376, 0.3134], ["C", "2i", 0.0646, 0.8235, 0.9371], ["C", "2i", 0.0808, 0.1724, 0.1339], ["C", "2i", 0.1173, 0.8169, 0.3582], ["C", "2i", 0.1216, 0.8592, 0.7557], ["C", "2i", 0.1276, 0.1518, 0.2599], ["C", "2i", 0.1655, 0.8403, 0.8818], ["C", "2i", 0.1914, 0.7122, 0.3742], ["C", "2i", 0.1984, 0.1025, 0.512], ["C", "2i", 0.2143, 0.9591, 0.4761], ["C", "2i", 0.3146, 0.2296, 0.6265], ["C", "2i", 0.3268, 0.3839, 0.6811], ["C", "2i", 0.3309, 0.7907, 0.4992], ["C", "2i", 0.4578, 0.6484, 0.1873], ["C", "2i", 0.4701, 0.4595, 0.7966], ["H", "2i", 0.0953, 0.8094, 0.0232], ["H", "2i", 0.1497, 0.1839, 0.0959], ["H", "2i", 0.1901, 0.8696, 0.717], ["H", "2i", 0.2271, 0.1477, 0.3078], ["H", "2i", 0.2657, 0.8387, 0.9312], ["B", "2i", 0.4816, 0.0643, 0.7069], ["O", "2i", 0.0609, 0.1167, 0.4402], ["N", "2i", 0.3468, 0.9382, 0.561], ["N", "2i", 0.4511, 0.2136, 0.7108], ["Br", "2i", 0.0714, 0.2288, 0.7946], ["Br", "2i", 0.1822, 0.4765, 0.6211], ["Cl", "2i", 0.1293, 0.5236, 0.2664], ["Cl", "2i", 0.2836, 0.6145, 0.055], ["Cl", "2i", 0.4535, 0.3524, 0.0967], ["Cl", "2i", 0.4643, 0.714, 0.5687], ["F", "2i", 0.387, 0.9505, 0.3039], ["F", "2i", 0.483, 0.0613, 0.832]]}}, "measured": ["Measured at 90 K: a = 10.003 Å, b = 10.295 Å, c = 10.891 Å, α = 115.15°, β = 111.87° and γ = 93.78° (Zhao et al., The Journal of organic chemistry, 2017; COD 4032382). The relaxed volume is 2.6% smaller. In the measured cell, the relaxed fractional coordinates put every atom but H within 0.07 Å of its measured place, and every H within 0.19 Å. A measured place of H is often rough, above all where it was found with X-rays, which hardly see H and put it too near the atom that it is bonded to."], "notes_on_the_results": {"notes": ["DFT reaches this structure both by itself and after a learned potential has taken the relaxation's first steps. No distortion of lower symmetry was looked for, except any that an order of spins or orbitals brings, so the crystal may be unstable against one.", "The strongest bonds, judged by their lengths, form separate C₁₅H₅BON₂Br₂Cl₄F₂ groups, and the shortest contact between those is H–F at 2.40 Å. Between atoms other than H it is C–F at 2.91 Å.", "The formation energy is relative to graphite, H₂ molecules, α-rhombohedral B, O₂ molecules, N₂ molecules, solid Br₂, Cl₂ molecules and F₂ molecules.", "No moments survive from a start with parallel spins.", "The band gap is indirect, from a point near k = (0.47, 0.15, −0.28) to the zone-boundary point k = (0, 0.5, 0). The least direct gap lies at a point near k = (0.3, 0.47, −0.32). Here k is in the reciprocal axes of the conventional cell.", "In our tests on crystals of molecules, so narrow a gap in r²SCAN+rVV10 was typically 25 to 40% narrower than HSE06's, which may itself be too narrow."]}, "run_times": {"relaxation_and_ground_state": ["The learned potential PET-MAD, first guess at the structure, which DFT may not use (64 atoms): 39 s on 4 vCPUs (Intel Xeon).", "r²SCAN+rVV10 single point, 2 runs (64 atoms, 12 k-points, spin-polarised): 24 to 30 s each on 16 vCPUs (Intel Xeon).", "r²SCAN+rVV10 relaxation, 4 runs (64 atoms): from 19 s (48 k-points, 2 steps) to 89 s (12 k-points, 14 steps) on 16 vCPUs, summing to 2.7 min.", "r²SCAN+rVV10 single point with band energies, 2 runs (64 atoms, 18 k-points, bands at 38 k-points): 17 to 21 s each on 16 vCPUs (AMD EPYC).", "Together these used 71 vCPU-minutes."]}}